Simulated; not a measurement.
{"material": "amorphous Al₀.₉Ta₀.₁O₁.₆ on InP", "family": "amorphous insulators on silicon, germanium and other cubic channels", "design": {"channel": "InP", "host": "Al", "guest": "Ta", "share": 0.1, "nitrogen": 0}, "what": "one cell of amorphous Al₀.₉Ta₀.₁O₁.₆", "formula": "Al41Ta5O74", "method": "Quenched from the melt with the learned potential PET-MAD, which also gave the vibrations, and relaxed with its cell in r²SCAN (our DFT code). The gap with vibrations is from one snapshot, so its difference from the gap at rest is noisy. A gap is at Γ. It passes over one filled level for every 20 anions, and up to as many empty ones that are spread over fewer than ten atoms. The number of empty levels that are passed over is 2 in r²SCAN, 2 in HSE06, and in dielectric-dependent PBE0 2 at rest and 1 in the snapshot. So those four gaps may not all end on the same level. With 1 empty level passed over in each, and the same filled ones, the gaps would be 4.28, 5.45, 7.16 and 7.06 eV. Our DFT code is version 0.2.0, and VASP is version 6.6.1, in our patched build r10. PET-MAD gives forces in two ways, as the gradient of its energy and by a quicker direct prediction, which needn't agree with it. This cell was quenched with the gradient, and the glasses in the method's own check against measurements with the direct forces. The optical permittivity is from r²SCAN in VASP.", "check_against_measurements": {"summary": "This method failed its check, against internal photoemission from one group on 12 channels and photoemission from seven groups on silicon. Between channels, a change in the insulator's conduction edge over the channel's valence edge was 0.68 eV off (root mean square), where 0.5 was allowed and predicting no change gives 0.70. A change of insulator was 0.69 eV off for electrons, against 0.64, and 0.87 for holes, against 0.92. Without silica, both were about twice as far off as predicting no change. Against internal photoemission, the conduction edges of insulators other than silica lay 0.5 eV too low on silicon, on average, and 0.5 eV too high on germanium. Barriers for holes were 0.7 eV too high on average, and Al₂O₃'s and HfO₂'s on silicon 0.9 to 2.3 eV too high. Nine of the alloy channels weren't compared, SiGe among them. The channel's gap, which the barrier for electrons subtracts, is unchecked, as are the density, the permittivity and the bonds.", "properties": {}}, "caveats": ["By our own rule, a cell is partly crystallised if its cations' strongest Bragg peak is over half a perfect crystal's. Glassy ones have 0.15 to 0.4 of it, and some lie between.", "The hybrid's gaps of these glasses can miss those of real films by about 2 eV either way. Silica's is 9.9 eV against a measured 8.9 (Afanas'ev and Stesmans, 2000)."], "quench_ps": 14.1, "partly_crystallised": false, "density_g_cm3": 3.716, "optical_permittivity_zz": 2.9, "gap_ev": {"r2scan": 4.452, "hse06": 5.569, "dielectric_dependent_pbe0": 7.263, "dielectric_dependent_pbe0_with_vibrations": 7.06}, "cations": {"Al": {"anions_around": 4.512, "median_bond_angstrom": 1.804}, "Ta": {"anions_around": 6.2, "median_bond_angstrom": 2.052}}, "largest_force_left_ev_angstrom": 0.044, "structure_from_learned_potential": {"lattice_angstrom": [[11.283, 0.0, 0.0], [0.0, 11.283, 0.0], [0.0, 0.0, 11.283]], "sites_fractional": [["Al", 0.597, 0.153, 0.4521], ["O", 0.3018, 0.791, 0.1653], ["Al", 0.9573, 0.4671, 0.4078], ["O", 0.9319, 0.6373, 0.9416], ["O", 0.6512, 0.2536, 0.5754], ["O", 0.4099, 0.1474, 0.9019], ["O", 0.1929, 0.5251, 0.8933], ["Al", 0.2528, 0.8698, 0.3027], ["O", 0.2777, 0.1191, 0.5339], ["Al", 0.7114, 0.085, 0.0543], ["O", 0.0896, 0.8456, 0.6835], ["Ta", 0.9895, 0.165, 0.7547], ["O", 0.452, 0.222, 0.4532], ["O", 0.1385, 0.0858, 0.7915], ["Al", 0.1632, 0.8118, 0.5529], ["O", 0.2716, 0.9195, 0.8408], ["O", 0.0963, 0.6222, 0.1093], ["O", 0.1358, 0.1553, 0.3515], ["O", 0.5094, 0.0134, 0.4953], ["O", 0.5094, 0.8685, 0.1908], ["O", 0.7764, 0.0086, 0.1754], ["O", 0.0004, 0.3701, 0.296], ["O", 0.7286, 0.0521, 0.4534], ["O", 0.8972, 0.8372, 0.3577], ["O", 0.4134, 0.6813, 0.8595], ["Al", 0.254, 0.1215, 0.9009], ["Al", 0.0587, 0.4896, 0.2014], ["O", 0.5676, 0.6894, 0.0443], ["Al", 0.6708, 0.6387, 0.1506], ["Al", 0.6643, 0.1908, 0.7197], ["Al", 0.917, 0.7786, 0.0151], ["O", 0.9607, 0.871, 0.1341], ["Al", 0.0989, 0.935, 0.0831], ["O", 0.0339, 0.3152, 0.6989], ["O", 0.6837, 0.6438, 0.8333], ["O", 0.2851, 0.2558, 0.2016], ["Al", 0.871, 0.0801, 0.5198], ["Al", 0.966, 0.4363, 0.6352], ["O", 0.5251, 0.3133, 0.0631], ["O", 0.8633, 0.4013, 0.5141], ["O", 0.796, 0.8524, 0.9396], ["Al", 0.5394, 0.9484, 0.633], ["Al", 0.4927, 0.0221, 0.1917], ["O", 0.053, 0.1871, 0.1416], ["Al", 0.3143, 0.3742, 0.2898], ["O", 0.0416, 0.7251, 0.5091], ["O", 0.9111, 0.5329, 0.7319], ["O", 0.2137, 0.5, 0.2642], ["Al", 0.0613, 0.2721, 0.0108], ["O", 0.7112, 0.0554, 0.8962], ["Al", 0.9471, 0.7861, 0.6171], ["O", 0.1871, 0.9271, 0.4545], ["O", 0.7325, 0.2192, 0.1415], ["O", 0.4717, 0.4144, 0.2829], ["Al", 0.1144, 0.9221, 0.8171], ["Al", 0.834, 0.6342, 0.8131], ["Al", 0.7103, 0.3685, 0.4852], ["Al", 0.2278, 0.6503, 0.1881], ["Al", 0.5212, 0.5369, 0.3732], ["Al", 0.4185, 0.742, 0.5231], ["O", 0.2866, 0.3788, 0.4574], ["O", 0.2017, 0.0564, 0.0354], ["Al", 0.2075, 0.1187, 0.1996], ["Al", 0.8235, 0.8627, 0.2205], ["Al", 0.5713, 0.7213, 0.8939], ["O", 0.6129, 0.2764, 0.8334], ["O", 0.0687, 0.4898, 0.5191], ["O", 0.7964, 0.7261, 0.1386], ["O", 0.0179, 0.1112, 0.5712], ["O", 0.5765, 0.7711, 0.4888], ["O", 0.3927, 0.4217, 0.8891], ["O", 0.6865, 0.4831, 0.1661], ["O", 0.5222, 0.8783, 0.8718], ["O", 0.3867, 0.82, 0.3879], ["O", 0.2679, 0.702, 0.57], ["O", 0.0662, 0.8521, 0.951], ["O", 0.2487, 0.4878, 0.6764], ["O", 0.6445, 0.4978, 0.4479], ["O", 0.9556, 0.2162, 0.9071], ["Al", 0.4438, 0.7306, 0.1342], ["O", 0.1519, 0.9648, 0.225], ["Ta", 0.6146, 0.3395, 0.1933], ["Al", 0.3843, 0.8277, 0.8048], ["Al", 0.3425, 0.5614, 0.9388], ["O", 0.1921, 0.2743, 0.917], ["O", 0.0315, 0.4201, 0.056], ["Ta", 0.7468, 0.8389, 0.4861], ["Ta", 0.2396, 0.5313, 0.5276], ["O", 0.1605, 0.7329, 0.3142], ["O", 0.8821, 0.926, 0.5686], ["O", 0.9677, 0.5843, 0.3079], ["O", 0.6892, 0.2769, 0.3554], ["O", 0.6843, 0.8923, 0.6569], ["O", 0.5818, 0.1075, 0.2873], ["O", 0.8728, 0.7752, 0.752], ["O", 0.3226, 0.2832, 0.7077], ["O", 0.8185, 0.7066, 0.5383], ["Al", 0.3854, 0.0785, 0.4266], ["Al", 0.5367, 0.0419, 0.8907], ["O", 0.5438, 0.6575, 0.2645], ["O", 0.4278, 0.8388, 0.6539], ["Al", 0.4829, 0.2941, 0.9106], ["O", 0.5555, 0.056, 0.0521], ["Al", 0.5396, 0.809, 0.3348], ["O", 0.5563, 0.0702, 0.7292], ["Al", 0.0096, 0.7297, 0.3558], ["Al", 0.34, 0.2619, 0.5598], ["Al", 0.0096, 0.2156, 0.2875], ["Al", 0.2562, 0.3816, 0.8095], ["O", 0.4071, 0.5846, 0.469], ["O", 0.8932, 0.1468, 0.3613], ["O", 0.6917, 0.8451, 0.3214], ["O", 0.9502, 0.9897, 0.803], ["O", 0.3524, 0.5999, 0.0892], ["Al", 0.0614, 0.5535, 0.9728], ["Ta", 0.7981, 0.9298, 0.795], ["O", 0.3546, 0.0356, 0.2773], ["Al", 0.75, 0.124, 0.2881], ["Al", 0.1393, 0.0752, 0.4824], ["O", 0.8199, 0.1369, 0.6855]]}, "structure_after_r2scan": {"lattice_angstrom": [[11.355, -0.017, 0.051], [-0.017, 11.201, 0.045], [0.051, 0.045, 11.224]], "sites_fractional": [["Al", 0.5972, 0.1543, 0.4532], ["O", 0.3047, 0.7919, 0.1656], ["Al", 0.9567, 0.4673, 0.406], ["O", 0.9313, 0.6365, 0.9426], ["O", 0.6507, 0.2544, 0.5765], ["O", 0.4102, 0.1468, 0.9019], ["O", 0.1942, 0.5264, 0.8924], ["Al", 0.2557, 0.8712, 0.3026], ["O", 0.2769, 0.1195, 0.5328], ["Al", 0.7125, 0.0865, 0.0537], ["O", 0.0879, 0.8445, 0.684], ["Ta", 0.989, 0.1651, 0.7536], ["O", 0.4528, 0.2226, 0.4538], ["O", 0.1373, 0.0863, 0.7888], ["Al", 0.1622, 0.8109, 0.5534], ["O", 0.2705, 0.923, 0.84], ["O", 0.0987, 0.6238, 0.1072], ["O", 0.1357, 0.156, 0.3497], ["O", 0.5102, 0.0137, 0.4973], ["O", 0.5112, 0.869, 0.1913], ["O", 0.7758, 0.0089, 0.1755], ["O", 0.0005, 0.3698, 0.2948], ["O", 0.7281, 0.0523, 0.4541], ["O", 0.8972, 0.8379, 0.3594], ["O", 0.4132, 0.6818, 0.8603], ["Al", 0.255, 0.1192, 0.8967], ["Al", 0.0597, 0.4899, 0.1997], ["O", 0.5688, 0.6903, 0.0443], ["Al", 0.6706, 0.64, 0.1512], ["Al", 0.6656, 0.1918, 0.7212], ["Al", 0.9183, 0.7778, 0.0174], ["O", 0.9617, 0.871, 0.1364], ["Al", 0.0994, 0.9347, 0.0832], ["O", 0.0347, 0.3158, 0.696], ["O", 0.6823, 0.6443, 0.8321], ["O", 0.2866, 0.2558, 0.1989], ["Al", 0.8706, 0.0801, 0.5191], ["Al", 0.964, 0.4366, 0.6342], ["O", 0.5236, 0.3144, 0.0636], ["O", 0.8619, 0.4023, 0.5136], ["O", 0.7984, 0.8519, 0.9421], ["Al", 0.5402, 0.9482, 0.6353], ["Al", 0.4939, 0.0233, 0.1924], ["O", 0.0536, 0.1859, 0.1402], ["Al", 0.3137, 0.3744, 0.2879], ["O", 0.0409, 0.7251, 0.5089], ["O", 0.9071, 0.5293, 0.7337], ["O", 0.2128, 0.4996, 0.2635], ["Al", 0.0621, 0.2715, 0.0083], ["O", 0.7125, 0.0548, 0.8954], ["Al", 0.9461, 0.7853, 0.6173], ["O", 0.1872, 0.9269, 0.4541], ["O", 0.7328, 0.2212, 0.1403], ["O", 0.4706, 0.4141, 0.2837], ["Al", 0.1131, 0.9228, 0.8167], ["Al", 0.832, 0.6317, 0.8155], ["Al", 0.7101, 0.3701, 0.4854], ["Al", 0.2288, 0.6512, 0.1874], ["Al", 0.5197, 0.5358, 0.3743], ["Al", 0.4174, 0.7413, 0.5256], ["O", 0.2854, 0.3784, 0.4562], ["O", 0.2012, 0.0562, 0.0332], ["Al", 0.207, 0.1192, 0.1972], ["Al", 0.8237, 0.8629, 0.2218], ["Al", 0.5699, 0.7214, 0.893], ["O", 0.6142, 0.2764, 0.8365], ["O", 0.0668, 0.4896, 0.5171], ["O", 0.7971, 0.7256, 0.1403], ["O", 0.0172, 0.1099, 0.5694], ["O", 0.5755, 0.7688, 0.4907], ["O", 0.3927, 0.422, 0.8881], ["O", 0.6859, 0.4837, 0.1654], ["O", 0.5207, 0.8793, 0.8727], ["O", 0.3876, 0.8206, 0.3896], ["O", 0.2668, 0.7018, 0.5717], ["O", 0.0666, 0.8509, 0.9514], ["O", 0.2452, 0.4857, 0.6745], ["O", 0.6433, 0.4989, 0.4475], ["O", 0.9555, 0.2165, 0.9068], ["Al", 0.4451, 0.7307, 0.1345], ["O", 0.1539, 0.9642, 0.2243], ["Ta", 0.6132, 0.3392, 0.1929], ["Al", 0.3828, 0.8296, 0.8073], ["Al", 0.3418, 0.5609, 0.9398], ["O", 0.1922, 0.2737, 0.9144], ["O", 0.033, 0.4201, 0.0546], ["Ta", 0.7458, 0.8365, 0.4877], ["Ta", 0.2365, 0.5316, 0.5252], ["O", 0.162, 0.7325, 0.3147], ["O", 0.8796, 0.9253, 0.5712], ["O", 0.9686, 0.5859, 0.306], ["O", 0.69, 0.2774, 0.3563], ["O", 0.6828, 0.8898, 0.6585], ["O", 0.5821, 0.1091, 0.2876], ["O", 0.8721, 0.7731, 0.753], ["O", 0.3258, 0.2821, 0.7077], ["O", 0.8179, 0.7041, 0.5404], ["Al", 0.3869, 0.0773, 0.4278], ["Al", 0.5374, 0.0432, 0.8915], ["O", 0.5431, 0.657, 0.265], ["O", 0.4275, 0.8393, 0.6558], ["Al", 0.4826, 0.2944, 0.911], ["O", 0.5572, 0.0587, 0.0522], ["Al", 0.5399, 0.8086, 0.3359], ["O", 0.5582, 0.0711, 0.7299], ["Al", 0.0109, 0.7315, 0.3543], ["Al", 0.3402, 0.2623, 0.5589], ["Al", 0.0098, 0.2145, 0.2861], ["Al", 0.258, 0.3814, 0.8084], ["O", 0.4055, 0.5835, 0.4698], ["O", 0.893, 0.1456, 0.36], ["O", 0.6918, 0.8433, 0.3228], ["O", 0.9497, 0.9892, 0.8035], ["O", 0.3535, 0.5991, 0.0902], ["Al", 0.0623, 0.555, 0.971], ["Ta", 0.7989, 0.9282, 0.7958], ["O", 0.3559, 0.0346, 0.2787], ["Al", 0.75, 0.1249, 0.2886], ["Al", 0.1397, 0.0756, 0.4815], ["O", 0.8202, 0.1385, 0.685]]}, "run_times": ["r²SCAN and HSE06 on the channel's crystal in our DFT code (8 atoms): 28 s on 16 vCPUs (AMD EPYC).", "melt and quench of the insulator on the channel with PET-MAD, 10 runs (266 atoms): 840 to 1,699 s each on 16 vCPUs (AMD EPYC, Intel Xeon).", "r²SCAN relaxation of the stack in our DFT code, 10 runs (266 atoms): 179 to 318 s each on 16 vCPUs (AMD EPYC, Intel Xeon).", "melt, quench and vibrations of the glass with PET-MAD, on its energy's gradient, 6 runs (120 atoms): 2,343 to 4,882 s each on 4 vCPUs (AMD EPYC, Intel Xeon).", "r²SCAN relaxation of the glass in our DFT code, 6 runs (120 atoms): 90 to 386 s each on 16 vCPUs (AMD EPYC, Intel Xeon).", "levels of the glass in our DFT code, once with HSE06 and twice with dielectric-dependent PBE0, 6 runs (120 atoms): 142 to 368 s each on 16 vCPUs (AMD EPYC)."]}